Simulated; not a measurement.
{"formula": "LaAlO3", "space_group": "R-3c", "property": "the thermal expansion, the Grüneisen parameter, and the volume and bulk modulus when warm", "method": {"name": "quasi-harmonic phonons, starting from the crystal as relaxed in r²SCAN", "program": "The DFT code; the learned potential PET-MAD; the learned potential PET-OMat", "settings": {"functional": "r2SCAN", "axes": false}, "run_in": "r²SCAN", "by_quantity": ["bulk modulus: r²SCAN, Reuss's bound at 300 K", "Grüneisen parameter: r²SCAN, quasi-harmonic to first order, at 300 K", "heat capacity: r²SCAN, quasi-harmonic to first order, at constant pressure, with the electrons' part, if any, at 300 K", "linear thermal expansion: r²SCAN, quasi-harmonic to first order, at 300 K; a mean over directions", "mean linear thermal expansion: r²SCAN, quasi-harmonic to first order; a mean over directions"], "in_general": "Phonons at a few wavevectors are calculated with the crystal pulled and pushed, after relaxing it in the chosen functional. Grüneisen's relation gives the expansion, at the volume of 0 K. Further anharmonicity and magnetic disorder are left out. For 50 simple crystals at 300 K, PBEsol and r²SCAN were typically 5–10% off measurement, and one time in ten a quarter off (Adachi, 2009; Corruccini and Gniewek, 1961; others). The DFT code gives the forces and stresses. Our own scripts take the compliance and the phonons by finite differences, and sum over the modes. Learned potentials, on structures that they relaxed, usually guide the choice of wavevectors and swelling.", "caveats": ["Learned potentials only chose its wavevectors and screened its stability.", "This first-order formula was chosen here over the full quasi-harmonic one because it matched measured expansions better, and this crystal may have been among those compared."]}, "caution": "Some of these results are doubtful; see the notes after them.", "structure": {"cell": {"a": 5.368, "c": 13.11}, "sites": [["La", "6a", 0, 0, 0.25], ["Al", "6b", 0, 0, 0], ["O", "18e", 0.4704, 0, 0.25]], "relaxed_in": "r²SCAN", "starting_structure": "a measured one from the Crystallography Open Database"}, "values": {"mean_linear_thermal_expansion_at_300_K_by_r²SCAN_in_10⁻⁶/K": 7.9, "mean_linear_thermal_expansion_from_300_to_1000_K_by_r²SCAN_in_10⁻⁶/K": 9.5, "mean_Grüneisen_parameter_at_300_K_by_r²SCAN": 1.63, "thermal_pressure_coefficient_at_300_K_by_r²SCAN_in_MPa/K": 4.65, "Reuss_bulk_modulus_at_300_K_by_r²SCAN_in_GPa": "192.3 (and 200.5 at 0 K without vibrations)", "heat_capacity_at_constant_pressure_at_300_K_by_r²SCAN_in_J/(K·mol_of_atoms)": 19.0, "volume_at_300_K_with_vibrations_by_r²SCAN_in_Å³_per_atom": "11.04 (and 10.91 without them)", "mean_linear_thermal_expansion_at_300_K_in_the_full_quasi-harmonic_approximation_by_r²SCAN_in_10⁻⁶/K": 8.2, "share_of_the_positive_part_of_the_expansion_at_300_K_that_modes_with_a_negative_Grüneisen_parameter_cancel_by_r²SCAN_in_%": 2}, "notes_on_the_results": {"notes": ["Thermal expansion, quasi-harmonic to first order, in the DFT code with r²SCAN. The phonons are frozen waves at 2 special wavevectors, in supercells of up to 40 atoms, with the crystal pulled and pushed by up to 0.8%. As a check, a set that samples the zone more coarsely (2 special wavevectors, in supercells of up to 20 atoms) gives a mean coefficient of 7.9 × 10⁻⁶/K and a mean Grüneisen parameter of 1.62. Both sets were chosen by the learned potential PET-MAD, which gives 9.6 × 10⁻⁶/K for the mean coefficient, on a structure that the potential relaxed and DFT didn't.", "At 300 K the mean linear coefficient is 7.9 × 10⁻⁶/K. The mean coefficient is 3.3 at 100 K, 6.3 at 200 K, 8.8 at 400 K, 9.3 at 500 K, 9.8 at 700 K, 10.1 at 1000 K and 10.2 at 1300 K, and averages 9.5 from 300 to 1000 K. The modes and the stiffness are kept as at 0 K, so a real crystal's coefficient usually rises further when hot.", "At 300 K the coefficient is the mean Grüneisen parameter, 1.63, times the heat capacity, 2.84 J/(K cm³), over three times the bulk modulus, 195.1 GPa by Reuss's bound, all at the volume that zero-point motion gives at 0 K. The first two multiply to the thermal pressure coefficient, by which the pressure rises at fixed volume: 4.65 MPa/K. The full quasi-harmonic approximation, which lets the crystal soften as it swells and here, as a simplification, takes each frequency as a straight line in the strain, gives 8.2 × 10⁻⁶/K, and in insulators tends to overshoot.", "The lowest third of the modes, at 157 cm⁻¹ on average and with 58% of their kinetic energy on La, have a Grüneisen parameter of 1.93, and add 3.9 × 10⁻⁶/K to the mean coefficient. For the middle third (370 cm⁻¹, 66% on O) those are 1.23 and 2.0, and for the highest (584 cm⁻¹, 78% on O) 1.69 and 2.0. In the coarser set of wavevectors the parameters differ from these by up to 0.11, and the frequencies by up to 3%. Modes with a negative Grüneisen parameter cancel 2% of what the rest adds. In the coarser set that share is 2%.", "Zero-point motion changes the static crystal's volume by +0.80%, and warming to 300 K by a further +0.41%, which makes 11.04 Å³ per atom. That takes the bulk modulus from the static crystal's 200.5 GPa to 192.3. The heat capacity at 300 K is 18.8 J/(K·mol of atoms) at constant volume, and 19.0 at constant pressure.", "The calculated modes' frequencies follow, in cm⁻¹ at the volume of 0 K, with each one's Grüneisen parameter under an even pressure in brackets. At q = (0, 1/2, 1/4), which stands for 75.0% of the zone: 98 (3.13), 99 (2.63), 110 (1.71), 127 (2.02), 137 (2.62), 144 (2.00), 194 (1.19), 232 (1.51), 247 (2.22), 263 (1.84), 279 (1.03), 289 (0.74), 309 (1.41), 353 (1.43), 374 (1.68), 393 (1.14), 404 (0.95), 417 (1.20), 422 (1.33), 444 (1.36), 468 (1.12), 495 (2.80), 514 (1.00), 568 (0.91), 573 (2.13), 588 (2.38), 610 (2.23), 611 (0.82), 710 (1.74), 731 (1.66). At q = (0, 0, 3/4), which stands for 25.0% of the zone: 2 × 73 (1.72), 128 (1.70), 130 (2.70), 2 × 132 (2.46), 2 × 159 (0.81), 2 × 193 (2.06), 202 (−2.43), 278 (1.82), 327 (−0.19), 2 × 337 (1.22), 2 × 434 (1.36), 438 (1.47), 2 × 448 (1.19), 2 × 489 (2.01), 2 × 490 (1.86), 520 (1.01), 580 (1.03), 2 × 620 (2.08), 720 (1.83), 754 (1.63). Here q is in the reciprocal axes of the conventional cell.", "In DFT the crystal is stable at the wavevectors that were calculated, near the volume that zero-point motion gives it. It is stable throughout the zone in the learned potential PET-MAD, on a structure that the potential relaxed and DFT didn't. But in the learned potential PET-OMat, which relaxes the structure in place of DFT, the crystal has an imaginary mode of 29i cm⁻¹ at rest or under a slight strain. None of the distortions that DFT tried, frozen in with nothing relaxed, lowers its energy noticeably. If it has a very soft mode after all, DFT's wavevectors miss what that adds. Left out are defects, melting and other changes of phase, and any anharmonicity beyond the modes' shift with strain."], "on_the_method": {"caveats": ["In DFT the crystal is stable at the wavevectors that were calculated, near the volume that zero-point motion gives it. It is stable throughout the zone in the learned potential PET-MAD, on a structure that the potential relaxed and DFT didn't. But in the learned potential PET-OMat, which relaxes the structure in place of DFT, the crystal has an imaginary mode of 29i cm⁻¹ at rest or under a slight strain."]}}, "run_times": {"this_calculation": ["The learned potential PET-MAD, relaxation, and quasi-harmonic phonons in supercells (10-atom unit cell): 71 s on 4 vCPUs (AMD EPYC).", "The learned potential PET-OMat, relaxation, and quasi-harmonic phonons in supercells (10-atom unit cell): 42 s on 4 vCPUs (AMD EPYC).", "The learned potential PET-MAD, search for soft phonons and shears in small supercells, with nothing relaxed (10-atom unit cell, 4 irreducible q-points): 33 s on 4 vCPUs (AMD EPYC).", "The learned potential PET-OMat, search for soft phonons and shears in small supercells, with nothing relaxed (10-atom unit cell, 4 irreducible q-points): 21 s on 4 vCPUs (AMD EPYC).", "r²SCAN single point, 40 runs: from 4 s (10 atoms, 6×6×6 k-mesh) to 16 s (20 atoms, 60 k-points) on 4 vCPUs (AMD EPYC), summing to 6.6 min.", "r²SCAN single point, 24 runs: from 10 s to 46 s (both of those: 40 atoms, 24 k-points) on 16 vCPUs, summing to 6.3 min.", "Together these used 2.3 vCPU-hours."]}}